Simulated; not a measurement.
{"formula": "Mg2Si", "space_group": "Fm-3m", "property": "the elastic constants, and the bulk, shear and Young's moduli", "method": {"name": "small strains, starting from the crystal as relaxed in optB88-vdW", "program": "VASP 6.6.1", "run_in": "optB88-vdW", "as_run": ["VASP strained the relaxed crystal, in optB88-vdW."], "in_general": "The cell is strained slightly along each independent direction, its atoms are relaxed, and the elastic constants are read from the stresses, in the ground state's own method and magnetic order. The moduli are Hill's means for a dense polycrystal at 0 K. They say how a perfect crystal gives at first, and nothing of when it yields or breaks. Our DFT code, VASP or ABINIT gives the forces and stresses, and our own scripts fit the constants to them. Outside our DFT code they also relax the atoms, and they correct VASP's stress for its cutoff."}, "notes": ["VASP strained the relaxed crystal, in optB88-vdW."], "values": {"bulk_modulus_in_GPa": 54, "shear_modulus_in_GPa": 46, "Young's_modulus_in_GPa": 108}, "structure": {"cell": {"a": 6.351}, "sites": [["Mg", "8c", 0.25, 0.25, 0.25], ["Si", "4a", 0, 0, 0]], "relaxed_in": "optB88-vdW", "starting_structure": "a measured one from the Crystallography Open Database"}, "notes_on_the_results": {"notes": ["Elastic constants in GPa (atoms relaxed under strains of about 1%): C₁₁ = 117, C₁₂ = 22.7, C₄₄ = 45.4.", "A polycrystal, by Hill's mean: bulk modulus 54.0 GPa, shear modulus 46.0 GPa, Young's modulus 108 GPa, Poisson's ratio 0.17."]}, "run_times": {"this_calculation": ["The learned potential PET-OMat, finite-difference Hessian to precondition DFT's relaxation, 2 runs (3 atoms): 10 s each on 4 vCPUs (AMD EPYC).", "VASP, optB88-vdW relaxation in a fixed cell for the elastic constants, 2 runs (3 atoms, 17×17×17 k-mesh, 2 steps): 2.1 to 2.2 min each on 16 vCPUs (AMD EPYC).", "Together these used 70 vCPU-minutes."]}}